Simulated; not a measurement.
{"formula": "Sr3Pb3SnS8", "space_group": "R-3m", "property": "Mössbauer parameters", "of": {"nucleus": "119Sn"}, "method": {"name": "r²SCAN+rVV10", "program": "dft", "known_error": "In our tests its isomer shifts missed 27 measured ones by 0.12 mm/s on average, and its splittings were typically a quarter off, and too large for tin(II)."}, "notes": ["The parameters are for atoms at rest. Velocities are for the γ ray of 23.87 keV. The splitting has the sign of eQVzz, for the excited level's tabulated quadrupole moment Q of −132 mb (Stone, IAEA, INDC(NDS)-0833, 2021).", "The isomer shift is against CaSnO₃ or SnO₂, from the density at the nucleus by a straight line that is fitted to the measured shifts of 27 sites. How well it ranks similar crystals hasn't been tested.", "Spin–orbit coupling is left out, which can move the gradients at and beside Pb and Sn. In our tests it moved some heavy elements' by next to nothing, and Bi's in Bi₂Se₃ by over half."], "caution": "The crystal's structure or ground state is in some doubt; see the notes after the results.", "values": {"sites": {"Sn": {"isomer_shift_mm_per_s": 1.07, "quadrupole_splitting_mm_per_s": 0.09, "Vzz_1e21_V_per_m2": -1.03, "asymmetry": 0, "Vzz_axis": "along c"}}}, "structure": {"cell": {"a": 8.403, "c": 20.496}, "sites": [["Sr", "9d", 0.5, 0, 0.5], ["Pb", "9e", 0.5, 0, 0], ["Sn", "3b", 0, 0, 0.5], ["S", "6c", 0, 0, 0.2488], ["S", "18h", 0.1465, 0.8535, 0.5733]], "relaxed_in": "r²SCAN+rVV10", "starting_structure": "a calculated one from the Alexandria database"}, "ground_state": {"method": "r²SCAN+rVV10", "program": "dft", "energy_above_hull_meV_per_atom": 52, "magnetic_order": "none"}, "notes_on_the_results": {"notes": ["By Löwdin's projections, Sn's valence shell holds 1.14 s and 1.92 p electrons, of which the p orbital along the axis of Vzz holds 0.65 electrons, and the two across it 0.64 each on average. These counts move charge from anions to cations, so they compare only between sites with like neighbours, and to about 0.03 electron. In our tests an imbalance of under 0.2 electron followed the gradient poorly. In a few test crystals an s electron was worth about +3.6 mm/s of shift, and a p electron −0.4.", "The remaining notes are on the crystal's structure and ground state.", "Spin–orbit coupling narrows the gap in r²SCAN+rVV10 little, if at all. In our tests on such compounds of Pb, Bi or Po, that gap was typically 20 to 30% narrower than HSE06's, which may itself be too wide."]}, "run_times": {"this_property": ["r²SCAN+rVV10 single point with electric field gradients (15 atoms, 98 k-points): 36 s on 4 vCPUs (Intel Xeon).", "r²SCAN+rVV10 single point (15 atoms, 98 k-points): 46 s on 4 vCPUs (Intel Xeon).", "Together these used 5.5 vCPU-minutes."]}}